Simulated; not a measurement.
{"formula": "Cs2Rb3Br5", "space_group": "C2/m", "property": "point defect", "of": {"defect": "Ba on Rb's site", "site": ["Rb", "2a", 0, 0, 0]}, "method": {"name": "r²SCAN+rVV10 supercell at one k-point, searched from several starting structures in PBEsol, corrected for its size, and set against HSE06's band edges", "program": "VASP 6.6.1, with our DFT code for the band edges and the permittivity, and pydefect 0.10.1 for the correction"}, "notes": ["Charges from +1 to −1 were calculated, in a supercell of 50 atoms whose images lie 12.7 Å apart. There, at one mean-value k-point, away from Γ, VASP relaxed eleven defect structures with PBEsol, and then, with r²SCAN+rVV10, the best at each charge that the defect held. A relaxation stops, often at its first step in the second functional, once it is predicted to gain under 4 meV more in the first or 8 meV in the second, and that gain is counted. One that runs out of steps may have up to 50 meV left. The size correction (after Kumagai and Oba) uses a static permittivity of 4.7 to 5.9 by axis. Of two sites it is on the one that is lowest at a charge of +1, by 0.26 eV in PBEsol. Its other charges were started only there, and on another site its levels may differ.", "The remaining notes are on the crystal's structure and ground state.", "The gap of a halide in r²SCAN+rVV10 is typically 25 to 35% too narrow, by our tests."], "caution": "Some of these results are doubtful; see the notes after them.", "structure": {"cell": {"a": 17.857, "b": 4.737, "c": 12.73, "beta": 126.7}, "sites": [["Cs", "4i", 0.17, 0, 0.7689], ["Rb", "2a", 0, 0, 0], ["Rb", "4i", 0.3864, 0, 0.6265], ["Br", "2d", 0, 0.5, 0.5], ["Br", "4i", 0.2076, 0, 0.3034], ["Br", "4i", 0.4027, 0, 0.0834]], "relaxed_in": "r²SCAN+rVV10", "starting_structure": "a calculated one from the Alexandria database"}, "values": {"host_band_gap_eV": 5.2, "stable_charges": [1, 0], "transition_levels": [{"charges": "+1/0", "above_valence_band_eV": 4.99, "below_conduction_band_eV": 0.21, "kind": "shallow donor"}], "formation_energy_with_fermi_level_at_valence_band_top_eV": {"+1": -4.53, "0": 0.45}, "formation_energy_with_fermi_level_in_mid_gap_eV": -1.93, "growth_for_these_energies": {"favours_the_defect": "most", "chemical_potentials_from_elements_at_0_K_eV": {"Ba": 0.0, "Rb": -0.12}, "in_equilibrium_with": ["the phases into which the crystal would decompose, in its place", "elemental Ba", "solid CsBr from the Materials Project", "solid RbBr from the Materials Project", "solid CsBa₂Br₅ from the Materials Project"]}}, "ground_state": {"method": "r²SCAN+rVV10", "program": "our DFT code", "energy_above_hull_meV_per_atom": 54, "magnetic_order": "none"}, "notes_on_the_results": {"notes": ["Aligned by the mean electrostatic potential, HSE06's valence-band top lies 0.46 eV below r²SCAN+rVV10's, and its conduction-band bottom 0.27 eV above r²SCAN+rVV10's, whose gap is 4.47 eV with the supercell's settings. Unless it is said below, a deep level stays put while those edges move, so its depth changes by that edge's shift.", "The level (+1/0) is shallow: no deeper state of its electron was found by a search that began in PBEsol, and a hydrogen-like model with a calculated band mass of 0.41 free-electron masses binds it by roughly 0.21 eV.", "At a charge of +1, it has 6 Br at 3.27 Å, where Rb had 6 Br at 3.40 to 3.46 Å.", "These energies put the crystal 54 meV per atom above its competing phases of other formulas, so it is taken as level with them, which narrows the chemical potentials' range or fixes them.", "At a charge of −1 the extra electrons spread widely from each of the search's usual starting structures that settled in PBEsol, whose conduction band lies too low. So four distorted starting structures were relaxed again at a k-point where that band lies 0.56 eV higher. None gave a settled structure with those electrons localised in the gap. A DX centre isn't ruled out.", "Br₂ is taken as no richer than at 1000 K and 1 bar, and all else is at 0 K. With the Fermi level less than 4.53 eV above the valence-band top its energy is below zero, so it would form until it had pushed the Fermi level back. No growth is in equilibrium with so unstable a crystal. Its own atoms' chemical potentials are on average 0.05 eV higher than those that are used, and one element's may be many times that, which would shift the formation energies, but not the levels.", "Only the nearest neighbours are listed, so longer bonds may be left out. HSE06 often makes so wide a gap too narrow, by a few tenths of an eV or, in the widest, by over 2 eV, so levels may lie further from one edge or both than is given, and one just inside the true gap may be missed. The edges' error also passes into the formation energies of charged states, and of those with a shallow or localised carrier."], "on_the_method": {"known_error": "Twenty donors' levels were 0.15 eV from measured ones on average, but the seven deeper than 0.1 eV were 0.4 off and the worst 1.4; formation energies were 0.5 eV off for Schottky and Frenkel pairs, nearly all in halides, and a like calculation of neutral oxygen vacancies was 0.8 eV off."}}, "run_times": {"this_property": ["Our DFT code, r²SCAN single point, 2 runs (10 atoms): 9 s (24 k-points) and 19 s (108 k-points) on 4 vCPUs (Intel Xeon).", "Our DFT code, r²SCAN single point with band energies (10 atoms, 24 k-points, bands at 74 k-points): 11 s on 16 vCPUs (Intel Xeon).", "Our DFT code, r²SCAN single point with band energies, 2 runs (10 atoms): 12 s (24 k-points, bands at 5 k-points) and 12 s (54 k-points, bands at 4 k-points) on 4 vCPUs (Intel Xeon).", "Our DFT code, HSE06 single point (10 atoms, 24 k-points): 62 s on 16 vCPUs (Intel Xeon).", "Our DFT code, r²SCAN DFPT Γ-point phonons, permittivity and Born charges with their ground state (10 atoms, 24 k-points, further k-points of its own for the field's response): 27 s on 16 vCPUs (Intel Xeon).", "pydefect, finite-size charge corrections, 10 runs: 1 to 2 s each on 4 vCPUs (AMD EPYC), summing to 18 s.", "Its runs, timed or not, include those on the perfect crystal, and any on an element, but not those behind its hull of competing phases."]}}